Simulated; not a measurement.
{"title": "SnH₄(g) → SnH₃* + H*, at two neighbouring rebonded atoms at a step's foot (bare Si and bare Si) on Si(001)-2×1 with rebonded SB steps", "sort": "dissociative adsorption", "process": "epitaxy on Si from the vapour, or its doping, pretreatment or contamination", "equation": "SnH₄(g) → SnH₃* + H*", "surface": "Si(001)-2×1 with rebonded SB steps: a strip of the top layer, three dimers long, that repeats every eight surface spacings. The steps cross its dimer rows, and the lower terrace's first atoms are bonded to their edges. It is clean. The site is two neighbouring rebonded atoms at a step's foot (Si and Si), which are bare. In the equation, * marks a group on the surface.", "molecules": ["stannane"], "series": [{"series": "dissociative adsorption, as the face changes (reaction: SnH₄(g) → SnH₃* + H*; crystal: Si; cover of the other sites: none)", "what_changes": "the face", "here": "(001)-2×1 with rebonded SB steps, at two neighbouring rebonded atoms at a step's foot (bare Si and bare Si)"}, {"series": "dissociative adsorption, as the reaction changes (crystal: Si; face: (001)-2×1 with rebonded SB steps; cover of the other sites: none; at two neighbouring rebonded atoms at a step's foot (bare Si and bare Si))", "what_changes": "the reaction", "here": "SnH₄(g) → SnH₃* + H*"}, {"series": "dissociative adsorption, as the cover of the other sites changes (reaction: SnH₄(g) → SnH₃* + H*; crystal: Si; face: (001)-2×1 with rebonded SB steps; at two neighbouring rebonded atoms at a step's foot (bare Si and bare Si))", "what_changes": "the cover of the other sites", "here": "none"}, {"series": "dissociative adsorption, as the site changes (reaction: SnH₄(g) → SnH₃* + H*; crystal: Si; face: (001)-2×1 with rebonded SB steps; cover of the other sites: none)", "what_changes": "the site", "here": "at two neighbouring rebonded atoms at a step's foot (bare Si and bare Si)"}], "method": {"slab": "The slab has 7 atomic layers, and was built at the bulk's r²SCAN+rVV10 lattice constants. Its lowest two layers are held, as is the underside's ending of H. The top's reconstruction and cover were chosen, and weren't tested against others. For this record DFT relaxed all but the 128 held atoms of the slab's 268 (Si₂₀₄H₆₄), in a periodic cell of 15.37 by 30.75 Å at 90° (4.73 nm²) that is 25 Å high.", "dft": "Plane-wave PAW DFT in our DFT code, with a cutoff of 510 eV (around which the plane waves fade out), the single k-point (0.25, 0.25), Gaussian smearing of 0.02 eV and a dipole correction. Each gas is one molecule in a box, at the same cutoff. Structures were converged on r²SCAN+rVV10's own forces, to 0.03 eV/Å unless a doubt says otherwise, by our optimiser, in which a learned potential only chooses the next point. Each energy is then a single point with a search for lower electronic states, magnetic ones included. The values in HSE06-D3(BJ), rev-vdW-DF2 and RPBE are such single points on r²SCAN+rVV10's structures, and not those methods' own minima or saddles. RPBE has no dispersion term, so can put a state that dispersion binds, as it does a large adsorbed molecule, far too high.", "search": "Paths were searched with the potential PET-MAD (PET-MAD-S 1.6, learned from r²SCAN without spin), with D3(BJ) added. From 2 choices of reacting atoms it relaxed 80 poses with the bonds half made, tried to climb from 9 of them to saddles, and drove the bonds from 10 other starts, and found 6 paths, repeats included. One of the lowest paths was then tried in DFT. A lower path, or another reaction altogether, may exist. Any barrier between the gas and the path's start wasn't searched for in DFT.", "zero_point_terms": "They are harmonic, from the vibrations of 12 atoms at and around the reacting bonds, with all the others held. Each is for r²SCAN+rVV10's own states, and needn't suit a method whose value is between others."}, "known_errors": ["This sort of step missed our check against measurements. Against 3 measured activation energies of hydrides' and HCl's sticking on Si(001) and Ge(001), with zero-point terms added and the lowest of our mechanisms for each, r²SCAN+rVV10 was off by 0.33 eV on average (98% of their mean size), and too low in each. On the same structures the error was 0.26 eV (77%) in HSE06-D3(BJ), 0.21 eV (62%) in rev-vdW-DF2, 0.19 eV (57%) in RPBE. An apparent activation energy of sticking is only a rough measure of the saddle's energy from the gas.", "In 94 random steps of this kind, a second search with two to four times the tries found a path more than 0.1 eV lower, or one with no barrier, in 6, where barriers averaged 1.0 eV. Six slower ones hadn't ended, and neither search can find a mechanism that wasn't among its routes.", "On our structures, mostly of non-metals, VASP's single points repeated 133 of r²SCAN+rVV10's barriers to 0.008 eV on average (1% of their mean size), and 159 reaction energies to 0.012 eV (1%). A finer k-mesh moved such values by under 0.01 eV on average (under 1%), and by 0.17 eV at most.", "Energies are electronic ones, extrapolated to no smearing, with no zero-point, thermal or entropy terms and no spin–orbit coupling. They hold for this slab and coverage, and the slab's size wasn't varied for this case."], "doubts": ["Some of these results are doubtful; see the notes after them."], "reacting_bonds": {"site_and_mechanism": "SnH₃ goes to a surface Si atom and H to the other", "bonds_to_form": ["Sn269–Si24", "H270–Si23"], "bonds_to_break": ["Sn269–H270"]}, "outcome": "No barrier was found along this path. DFT followed it downhill to the reacted state. It starts 0.22 eV below the reactants apart, with the gas's nearest atom 3.1 Å from one of the surface's.", "values": [{"quantity": "barrier from the path's start to its end", "definition": "No saddle was found, in r²SCAN+rVV10. The other methods didn't test that.", "eV": {"r²SCAN+rVV10": 0.0}}, {"quantity": "reaction energy", "definition": "The energy of the path's end less that of the reactants apart. It's negative where the step releases energy. The product is the minimum in which this path ends, and may not be the lowest.", "eV": {"r²SCAN+rVV10": -2.75, "HSE06-D3(BJ)": -2.83, "rev-vdW-DF2": -2.44, "RPBE": -2.06}, "agreement": "The slab's 3 methods with dispersion agree on the sign, and span 0.39 eV, or 14% of r²SCAN+rVV10's value. RPBE, without dispersion, has the same sign as r²SCAN+rVV10.", "zero_point_term_to_add_eV": {"r²SCAN+rVV10": 0.08}}], "notes": ["HSE06-D3(BJ)'s values are less sure, since the program warned of the surface before the step and the path's end (dispersion reference change).", "In rev-vdW-DF2 the atoms' moments differ much from r²SCAN+rVV10's in the path's end.", "In RPBE the atoms' moments differ much from r²SCAN+rVV10's in the path's end."], "states": {"about": "All of these are r²SCAN+rVV10's, unless a key names another method. An atom's number is its place in the cell, and a bonded neighbour is any atom within about 1.3 times the sum of the covalent radii, which at a saddle can be a mere contact. Energies count from the surface before the step, with any arriving gas far away. Stiff vibrations are the harmonic ones above 1300 cm⁻¹, of the atoms around the reacting bonds alone. Bader's charges are left out where their basins were doubtful, and on a slab with covalent bonds between like atoms, where their signs can mislead. Löwdin's are on another scale, and are too positive by the electrons that their orbitals miss, as their mean shows. Atoms' moments are Hirshfeld's. A slab's gap and edges are those of the whole thin slab at its k-points, surface states and underside included, so they aren't the material's own. Those points omit Γ, so they can overstate even the slab's gap, and serve only to compare states. Where a molecule has no bound empty level, its LUMO is a state of its box. The dipole is the whole cell's, and is positive where its positive end is on top.", "in_order": [{"state": "the surface before the step", "is": "a minimum", "bonded_neighbours_Å": {"Si23": "Si54 2.35, Si55 2.35, Si27 2.47", "Si24": "Si55 2.41, Si56 2.42, Si28 2.52"}, "loewdin_charges_e": {"Si23": 0.2, "Si24": -0.1, "mean of all atoms": 0.04}, "gap_eV": {"r²SCAN+rVV10": 0.39, "HSE06-D3(BJ)": 0.65}, "band_edges_from_the_vacuum_eV": {"r²SCAN+rVV10": {"highest_filled": -5.05, "lowest_empty": -4.66}, "HSE06-D3(BJ)": {"highest_filled": -5.15, "lowest_empty": -4.49}}, "dipole_e_Å": -0.39}, {"state": "the arriving gas", "is": "a molecule of SnH₄", "lengths_Å": {"Sn269–H270": 1.7}, "stiff_vibrations_per_cm": [1944, 1950, 1950, 1950], "bonded_neighbours_Å": {"Sn269": "H270 1.70, H272 1.70, H273 1.71, H271 1.71", "H270": "Sn269 1.70"}, "loewdin_charges_e": {"Sn269": 0.6, "H270": -0.1, "mean of all atoms": 0.04}, "homo_lumo_gap_eV": {"r²SCAN+rVV10": 7.91, "HSE06-D3(BJ)": 8.1}}, {"state": "the path's start", "is": "no minimum, but the point from which DFT's free relaxation began, as the potential's search placed it", "energy_eV": -0.22, "lengths_Å": {"Sn269–Si24": 4.23, "H270–Si23": 3.13, "Sn269–H270": 1.72}}, {"state": "the path's end", "is": "a minimum", "energy_eV": -2.75, "lengths_Å": {"Sn269–Si24": 2.57, "H270–Si23": 1.49, "Sn269–H270": 4.03}, "stiff_vibrations_per_cm": [1899, 1910, 1924, 2154], "bonded_neighbours_Å": {"Si23": "H270 1.49, Si55 2.39, Si54 2.40, Si27 2.50", "Si24": "Si55 2.38, Si56 2.39, Si28 2.47, Sn269 2.57", "Sn269": "H271 1.71, H272 1.71, H273 1.71, Si24 2.57", "H270": "Si23 1.49"}, "loewdin_charges_e": {"Si23": 0.16, "Si24": -0.01, "Sn269": 0.49, "H270": -0.04, "mean of all atoms": 0.04}, "moments_muB": {"cell": 0.0, "Si21": -0.32, "Si22": 0.25, "Si1": 0.14, "Si3": -0.11}, "gap_eV": {"r²SCAN+rVV10": 0.38, "HSE06-D3(BJ)": 0.63}, "dipole_e_Å": -0.26}]}, "structures": {"about": "Positions in Å of the reacting groups and the atoms that hold them, with the vacuum along +z. The slab is periodic in its plane, so two bonded atoms may be printed a cell apart. The minima and saddles are r²SCAN+rVV10's.", "the path's start": "Si23 7.69 10.69 13.39; Si24 11.50 10.43 13.99; Si27 7.72 13.15 13.57; Si28 11.49 12.93 13.63; Si54 5.66 9.81 12.56; Si55 9.69 9.79 12.55; Si56 13.35 9.81 12.55; Sn269 9.64 10.08 17.78; H270 8.87 10.41 16.27; H271 8.51 10.34 19.03; H272 10.15 8.45 17.81; H273 10.97 11.12 18.00", "the path's end": "Si23 7.68 10.57 13.72; Si24 11.50 10.53 13.72; Si27 7.74 13.06 13.58; Si28 11.47 13.00 13.57; Si54 5.72 9.85 12.54; Si55 9.59 9.80 12.50; Si56 13.43 9.82 12.50; Sn269 11.61 9.66 16.14; H270 7.73 10.06 15.12; H271 10.28 10.22 17.06; H272 11.61 7.94 16.13; H273 13.06 10.21 16.85"}, "notes_on_the_results": {"doubts": ["Each slab's structure was made without spin, and wasn't made again where a single point found a lower state, to keep the steps buckled. ", "The single point of the path's end has a force of 0.22 eV/Å, where the run that made its structure had 0.03. That run had no spin, and the single point has moments."]}, "run_times": ["relaxations with the learned potential PET-MAD and D3(BJ) (268 atoms): 100 s on 8 vCPUs (AMD EPYC).", "r²SCAN+rVV10 relaxation in our DFT code, with the learned potential PET-MAD choosing the steps, 5 runs (268 to 273 atoms): 208 to 920 s each on 16 vCPUs (AMD EPYC).", "a run of our DFT code that needed more memory, 9 runs (268 to 273 atoms): 148 to 670 s each on 16 vCPUs (AMD EPYC, Intel Xeon).", "r²SCAN+rVV10 single point in our DFT code, with a search for lower electronic states, 7 runs (268 to 273 atoms): 359 to 3,011 s each on 32 vCPUs (AMD EPYC).", "search for the step's paths with the learned potential PET-MAD and D3(BJ) (273 atoms): 5,431 s on 16 vCPUs (Intel Xeon).", "r²SCAN+rVV10 relaxation of a molecule in our DFT code, with the learned potential PET-MAD choosing the steps (5 atoms): 16 s on 8 vCPUs (AMD EPYC).", "r²SCAN+rVV10 single point of a molecule in our DFT code, with a search for lower electronic states (5 atoms): 17 s on 8 vCPUs (AMD EPYC).", "r²SCAN+rVV10 search for saddles and their ends in our DFT code, with the learned potential PET-MAD choosing the steps (273 atoms): 1,255 s on 16 vCPUs (AMD EPYC).", "rev-vdW-DF2 single point of a molecule in our DFT code, with a search for lower electronic states (5 atoms): 12 s on 8 vCPUs (AMD EPYC).", "RPBE single point of a molecule in our DFT code, with a search for lower electronic states (5 atoms): 8 s on 8 vCPUs (AMD EPYC).", "HSE06-D3(BJ) single point of a molecule in our DFT code, with a search for lower electronic states (5 atoms): 15 s on 8 vCPUs (AMD EPYC).", "rev-vdW-DF2 single point in our DFT code, with a search for lower electronic states, 2 runs (268 to 273 atoms): 178 to 878 s each on 32 vCPUs (AMD EPYC, Intel Xeon).", "RPBE single point in our DFT code, with a search for lower electronic states, 2 runs (268 to 273 atoms): 358 to 1,574 s each on 16 vCPUs (AMD EPYC, AMD EPYC 9755).", "HSE06-D3(BJ) single point in our DFT code, with a search for lower electronic states (268 atoms): 55 s on one H200.", "HSE06-D3(BJ) single point in our DFT code, with a search for lower electronic states (273 atoms): 5,606 s on 32 vCPUs (AMD EPYC 9755).", "r²SCAN+rVV10 force constants by finite differences in our DFT code, 2 runs (268 to 273 atoms): 1,181 to 3,758 s each on 16 vCPUs (AMD EPYC, Intel Xeon).", "r²SCAN+rVV10 force constants by finite differences in our DFT code (5 atoms): 55 s on 8 vCPUs (AMD EPYC)."]}